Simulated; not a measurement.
{"formula": "Y6Ru5Cu", "space_group": "Immm", "property": "relaxed structure and formation energy", "method": {"name": "r²SCAN", "program": "dft", "known_error": "On alloys and other crystals with few anions or none in our tests, it missed measured formation enthalpies by 0.05 eV per atom and volumes by 1.5% on average. Its competing phases and elements may have used any of our builds. Put on one zero, their energies agreed within 0.13 meV per atom in nine of ten, but about one magnetic run in fifty ended in another state."}, "notes": ["A learned potential took the relaxation's first steps, and DFT finished it. No distortion of lower symmetry was looked for, except any that an order of spins or orbitals brings, so the crystal may be unstable against one.", "The hull is built from a list of measured and predicted phases of these elements, in the same method. Most of those were relaxed by a learned potential and then loosely by DFT, which in a few left the potential's cell as it was.", "In our tests the cohesive energies of 22 transition metals missed by 0.4 eV per atom on average, and a compound carries its elements' errors in proportion.", "The states at the Fermi level are averaged over about 0.1 eV.", "A label such as Y1 counts that element's sites, in the structure's order.", "The formation energy is relative to hcp Y (ferromagnetic in r²SCAN, unlike the real metal; the moments lower that metal by about 40 meV per Y atom), hcp Ru and fcc Cu."], "caution": "Some of these results are doubtful; see the notes after them.", "values": {"formation_energy_eV_per_atom": -0.314, "energy_above_hull_meV_per_atom": 14, "cohesive_energy_eV_per_atom": 5.32, "band_gap_eV": 0.0, "states_at_fermi_level_per_eV_per_atom": 0.53, "unenhanced_sommerfeld_coefficient_mJ_per_K2_per_mol_of_atoms": 1.25, "density_g_per_cm3": 7.74, "volume_Å3_per_atom": 19.7, "magnetic_order": "none", "dimensions_of_bonding": 3, "is_polar": false, "nearest_neighbours_Å": {"Y–Ru": 2.91, "Y–Cu": 2.97}, "neighbours": {"Y1": "6 Ru (2 at 2.91, 2 at 2.93 and 2 at 2.95 Å), 2 Cu at 2.97 Å and 6 Y (1 at 3.34, 4 at 3.42 and 1 at 3.48 Å)", "Y2": "7 Ru at 2.92 to 2.97 Å, 1 Cu at 2.98 Å and 6 Y at 3.36 to 3.45 Å", "Ru1": "8 Y (4 at 2.93 and 4 at 2.95 Å), 4 Ru at 3.39 Å and 2 Cu at 3.41 Å", "Ru2": "8 Y (2 at 2.91 and 6 at 2.94 Å) and 6 Ru (2 at 3.39, 2 at 3.41 and 2 at 3.42 Å)", "Ru3": "8 Y (2 at 2.92, 2 at 2.95 and 4 at 2.97 Å), 2 Cu at 3.39 Å and 4 Ru (2 at 3.41 and 2 at 3.42 Å)", "Cu": "8 Y (4 at 2.97 and 4 at 2.98 Å) and 6 Ru (4 at 3.39 and 2 at 3.41 Å)"}, "lowest_mixture_of_other_formulas": [{"formula": "Y4Ru3Cu", "space_group": "P4/mmm", "share_of_atoms": 0.667, "formation_energy_eV_per_atom": -0.329, "structure_is_from": "Alexandria"}, {"formula": "Y3Ru2", "space_group": "I4/mmm", "share_of_atoms": 0.208, "formation_energy_eV_per_atom": -0.331, "structure_is_by_analogy": true}, {"formula": "YRu2", "space_group": "P6_3/mmc", "share_of_atoms": 0.125, "formation_energy_eV_per_atom": -0.314, "structure_is_from": "the Materials Project"}], "energy_above_that_mixture_meV_per_atom": 14}, "structure": {"cell": {"a": 4.821, "b": 6.818, "c": 14.387}, "sites": [["Y", "4g", 0, 0.2446, 0], ["Y", "8l", 0, 0.2532, 0.3312], ["Ru", "2b", 0, 0.5, 0.5], ["Ru", "4i", 0, 0, 0.1656], ["Ru", "4j", 0.5, 0, 0.3344], ["Cu", "2c", 0.5, 0.5, 0]], "relaxed_in": "r²SCAN", "before_relaxation": {"source": "a guess, made by putting other elements into a known structure and scaling its cell", "space_group": "Immm", "cell": {"a": 4.793, "b": 6.836, "c": 14.338}, "sites": [["Y", "4g", 0, 0.2414, 0], ["Y", "8l", 0, 0.2546, 0.3303], ["Ru", "2b", 0, 0.5, 0.5], ["Ru", "4i", 0, 0, 0.1669], ["Ru", "4j", 0.5, 0, 0.3371], ["Cu", "2c", 0.5, 0.5, 0]]}}, "notes_on_the_results": {"notes": ["Another structure of this formula, one from Alexandria in space group Cmmm, lies 1 meV per atom above the crystal, which counts as a tie, and has nearly the same volume.", "No lower state came from starting with parallel or opposed spins."]}, "run_times": {"relaxation_and_ground_state": ["The learned potential PET-MAD, first guess at the structure, which DFT may not use (12 atoms): 15 s on 4 vCPUs (AMD EPYC).", "r²SCAN single point, 8 runs (12 atoms): from 19 s (144 k-points, light settings) to 83 s (135 k-points, spin-polarised, light settings) on 4 vCPUs (Intel Xeon), summing to 5.1 min.", "r²SCAN single point, 5 runs: from 22 s (24 atoms, 120 k-points, spin-polarised, light settings) to 44 s (24 atoms, 72 k-points, spin-polarised, light settings) on 16 vCPUs, summing to 2.8 min.", "r²SCAN relaxation (12 atoms, 160 k-points, 5 steps): 21 s on 16 vCPUs (Intel Xeon).", "r²SCAN single point with band energies (12 atoms, 192 k-points, bands at 175 k-points): 23 s on 16 vCPUs (Intel Xeon).", "Together these used 78 vCPU-minutes."]}}